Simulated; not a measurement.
{"formula": "Cr2MnGa", "space_group": "Imm2", "property": "magnetic moments under pressure", "method": {"name": "r²SCAN, from cells of slightly less and more volume with the shape and atoms relaxed, at 0 K", "program": "dft", "known_error": "In our tests of r²SCAN on three strongly magnetic metals, the net moment's fall with pressure was within 12% of the measured one in two of them, but three times too small in YFe₂, and in 29 crystals whose d ln m/d ln V was 1 or more, another meta-GGA found no magnetic order in half, and typically differed by a factor of two in the rest."}, "notes": ["r²SCAN can give V, Cr or Mn moments that are too large, or that the real metal lacks, and may then make it far too soft. In one test, on ten metals in which a third or more of the atoms were of those elements and had at least 1 μB, three bulk moduli were 24 to 43% below the measured ones, and the rest within 18%.", "The remaining notes are on the crystal's structure and ground state.", "r²SCAN puts the magnetic metals Cr, Fe and Co too low in energy beside many of their compounds, so one that has been made can seem unstable, most of all where that element is among its competing phases.", "r²SCAN can give a metal moments that are too large, or that the real one lacks, and can choose the wrong order.", "r²SCAN's large moments on Cr made several metals' volumes over 5% too large in our tests."], "caution": "The crystal's structure or ground state is in some doubt; see the notes after the results.", "structure": {"cell": {"a": 3.153, "b": 4.228, "c": 8.432}, "sites": [["Cr", "2a", 0, 0, 0], ["Cr", "2b", 0, 0.5, 0.2558], ["Mn", "2a", 0, 0, 0.51], ["Ga", "2b", 0, 0.5, 0.7591]], "relaxed_in": "r²SCAN", "starting_structure": "a calculated one from the Open Quantum Materials Database"}, "values": {"log_moment_slope_with_log_volume": 1.08, "hydrostatic_bulk_modulus_GPa": 86.7}, "ground_state": {"method": "r²SCAN", "program": "dft", "energy_above_hull_meV_per_atom": 44, "magnetic_order": "antiferromagnetic", "kind_of_order_is_decided_in_this_method": false}, "notes_on_the_results": {"notes": ["With 2% less and more volume (steps of 0.02 in ln V), and the shape and atoms relaxed, in the same magnetic order, the pressure changes by +1.76 and −1.71 GPa, which is a bulk modulus of 86.7 GPa. Each 1% of volume changes a by 0.57%, b by 0.18% and c by 0.25%.", "The integral of the spin density's size, which is 2.60 μB per atom, changes by −2.26% when squeezed and by +2.05% when stretched, so d ln m/d ln V is 1.08.", "The remaining notes are on the crystal's structure and ground state.", "The crystal's relaxation began in space group F-43m with 4 atoms in the primitive cell, and didn't keep that symmetry.", "The magnetic order is undecided, since the runs disagree on how the lowest states rank."]}, "run_times": {"this_property": ["r²SCAN relaxation in a fixed cell, 8 runs (8 atoms, 780 k-points, spin-polarised): from 19 s (1 step) to 99 s (3 steps) on 16 vCPUs, summing to 4.5 min."]}}